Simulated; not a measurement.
{"formula": "TaPt3", "space_group": "P2_1/m", "property": "relaxed structure and ground state", "method": {"name": "BLYP", "program": "dft", "in_general": "The crystal is relaxed with density functional theory in a plane-wave PAW code, using BLYP, a GGA functional, with spin. DFT starts from a learned potential's guess (PET-MAD or PET-OMat) where that lies near the starting structure, and from the starting structure too where the guess goes far. A few collinear magnetic orders are tried wherever a moment survives, and the relaxation keeps the starting symmetry unless such an order lowers it. All this is at 0 K, for perfectly ordered crystals, without zero-point energy, spin–orbit coupling, a Hubbard U or long-range dispersion forces."}, "values": {"volume_Å3_per_atom": 16.73, "density_g_per_cm3": 19.01, "formation_energy_eV_per_atom": -0.699, "band_gap_eV": 0.0, "magnetic_order": "none"}, "structure": {"cell": {"a": 5.012, "b": 5.691, "c": 9.549, "beta": 100.6}, "sites": [["Ta", "2e", 0.1222, 0.25, 0.3786], ["Ta", "2e", 0.2865, 0.25, 0.8725], ["Pt", "2e", 0.7097, 0.25, 0.1295], ["Pt", "2e", 0.898, 0.25, 0.6255], ["Pt", "4f", 0.2103, 0.0013, 0.122], ["Pt", "4f", 0.3803, -0.0013, 0.6255]], "relaxed_in": "BLYP", "starting_structure": "a measured one from the Crystallography Open Database", "before_relaxation": {"space_group": "P2_1/m", "cell": {"a": 4.869, "b": 5.537, "c": 9.267, "beta": 100.59}, "sites": [["Ta", "2e", 0.125, 0.25, 0.375], ["Ta", "2e", 0.2917, 0.25, 0.875], ["Pt", "2e", 0.7083, 0.25, 0.125], ["Pt", "2e", 0.875, 0.25, 0.625], ["Pt", "4f", 0.2083, 0, 0.125], ["Pt", "4f", 0.375, 0, 0.625]]}}, "measured": ["Measured at an unlisted temperature: a = 4.869 Å, b = 5.537 Å, c = 9.267 Å and β = 100.59° (Transactions of the Metallurgical Society of AIME 233, 855, 1965; COD 1523695). The relaxed volume is 9.0% larger. In the measured cell, the relaxed fractional coordinates put every atom within 0.12 Å of its measured place."], "notes_on_the_results": {"notes": ["Relaxed TaPt₃: space group P2_1/m, 16 atoms in the primitive cell, 16.73 Å³ per atom, 19.01 g/cm³", "Neighbours: Ta1 has 12 Pt at 2.79 to 2.93 Å [anticuboctahedron]. Ta2 has 12 Pt at 2.77 to 2.93 Å [cuboctahedron]. Pt1 has 8 Pt (2 at 2.84, 2 at 2.87 and 4 at 2.89 Å) and 4 Ta (3 at 2.85 and 1 at 2.93 Å) [cuboctahedron]. Pt2 has 4 Ta (1 at 2.77, 1 at 2.79 and 2 at 2.85 Å) and 8 Pt at 2.81 to 2.96 Å [anticuboctahedron]. Pt3 has 8 Pt at 2.83 to 2.94 Å and 4 Ta at 2.86 to 2.93 Å [cuboctahedron]. Pt4 has 8 Pt at 2.81 to 2.96 Å and 4 Ta (1 at 2.86, 2 at 2.87 and 1 at 2.88 Å) [anticuboctahedron].", "Formation energy: −0.699 eV per atom, from bcc Ta (space group Im-3m) and fcc Pt (space group Fm-3m).", "Magnetism: no moments. No lower state came from starting with parallel or opposed spins.", "Band gap (BLYP): none, so it is a metal. The density of states at the Fermi level, averaged over about 0.1 eV, is 0.39 per eV per atom."]}, "run_times": {"this_calculation": ["The learned potential PET-MAD, first guess at the structure, which DFT may not use (16 atoms): 11 s on 4 vCPUs (AMD EPYC).", "BLYP single point, 9 runs (16 atoms): from 15 s (108 k-points, light settings) to 57 s (108 k-points, spin-polarised, light settings) on 4 vCPUs (Intel Xeon), summing to 5.1 min.", "BLYP single point, 3 runs: from 19 s (32 atoms, 60 k-points, spin-polarised, light settings) to 48 s (16 atoms, 360 k-points) on 16 vCPUs, summing to 92 s.", "BLYP relaxation (16 atoms, 168 k-points, 6 steps): 13 s on 16 vCPUs (AMD EPYC).", "BLYP single point with band energies (16 atoms, 168 k-points, bands at 267 k-points): 67 s on 16 vCPUs (Intel Xeon).", "Together these used 67 vCPU-minutes."]}}